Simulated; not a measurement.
{"material": "amorphous Al₀.₈Er₀.₂O₁.₀₉N₀.₂₇ on Si₃Ge", "family": "amorphous insulators on silicon, germanium and other cubic channels", "design": {"channel": "Si3Ge", "host": "Al", "guest": "Er", "share": 0.2, "nitrogen": 0.2}, "what": "one periodic stack of amorphous Al₀.₈Er₀.₂O₁.₀₉N₀.₂₇ and Si₃Ge(001), with two interfaces", "formula": "Al47Er12Ge24N19O76Si64", "method": "A stack is periodic, with two abrupt interfaces on Si₃Ge(001), and has no native oxide, interlayer, hydrogen or fixed charge. The insulator has just enough extra anions to take the electrons of the faces' cut bonds. The channel is an unstrained, ordered cell of eight atoms, and not a random alloy. The insulator was melted and quenched between the faces by the learned potential PET-MAD, with every mass set to 25 u, under restraints that keep the channel whole, its back bonds free of anions, the anions apart and the film unpolarised. Then r²SCAN relaxed it for up to about eight steps at one k-point, with the channel's inner planes held, and lined up the two sides by the potentials at their atoms. The insulator's edges are medians over 6 cells of the glass alone, which PET-MAD quenched and r²SCAN relaxed. They are from PBE0 with 1/ε∞ of exact exchange, in one snapshot of PET-MAD's zero-point and 300 K vibrations. The channel's edges are HSE06's at r²SCAN's lattice, with the valence edge raised as spin–orbit coupling raises r²SCAN's. The code is our DFT code, but for the channel's lattice and spin–orbit shift and the glass's ε∞, which are VASP's.", "check_against_measurements": {"summary": "This method failed its check, against internal photoemission from one group on 12 channels and photoemission from seven groups on silicon. Between channels, a change in the insulator's conduction edge over the channel's valence edge was 0.68 eV off (root mean square), where 0.5 was allowed and predicting no change gives 0.70. A change of insulator was 0.69 eV off for electrons, against 0.64, and 0.87 for holes, against 0.92. Without silica, both were about twice as far off as predicting no change. Against internal photoemission, the conduction edges of insulators other than silica lay 0.5 eV too low on silicon, on average, and 0.5 eV too high on germanium. Barriers for holes were 0.7 eV too high on average, and Al₂O₃'s and HfO₂'s on silicon 0.9 to 2.3 eV too high. Nine of the alloy channels weren't compared, SiGe among them. The channel's gap, which the barrier for electrons subtracts, is unchecked, as are the density, the permittivity and the bonds.", "properties": {}}, "known_limit": "Where our DFT code holds a lanthanide's 4f shell in the core, it uses pslibrary's PAW files with an added f projector. That projector was set by agreement with VASP, so a repeat in VASP isn't wholly independent.", "caveats": ["The potential feels no long-range field, and it sets where the ions near the interface end up, and so the interface's dipole. Melting eight pairs again in r²SCAN moved their mean barriers by up to 0.7 eV, and the standard errors leave that out.", "A stack has a gap if r²SCAN gives it over 0.3 eV at its one k-point. The others are averaged in, and the mean is unsound if they are the majority.", "The learned potential treated Er as Y. DFT has Er with its 4f shell in the core, so the edges leave out any 4f levels.", "By our own rule, a cell is partly crystallised if its cations' strongest Bragg peak is over half a perfect crystal's. Glassy ones have 0.15 to 0.4 of it, and some lie between.", "The hybrid's gaps of these glasses can miss those of real films by about 2 eV either way. Silica's is 9.9 eV against a measured 8.9 (Afanas'ev and Stesmans, 2000)."], "against_photoemission": "This very pair wasn't compared. In the check's Al₂O₃ on Si, the insulator's conduction edge over the channel's valence edge is 1.37 eV below the median of 4 series of measurements (whose values span 0.6 eV), and the barrier for holes is 1.87 eV above the median of 6 series of measurements (whose values span 1.0 eV). Nitrogen moves the valence edge, and this design may miss by another amount.", "this_stack": {"electron_barrier_ev": null, "hole_barrier_ev": null, "r2scan_gap_at_one_k_point_ev": 0.708}, "mean_of_all_stacks": {"electron_barrier_ev": null, "hole_barrier_ev": null, "percent_with_a_gap": 80.0}, "partly_crystallised": false, "strongest_bragg_peak_of_the_cations": 0.223, "mean_atom_of_the_channel_faces": {"bonds_to_insulator_anions": 1.875, "bonds_to_insulator_cations": 0.062, "bonds_along_the_face": 0.125, "share_with_under_four_bonds": 0.125}, "largest_force_left_ev_angstrom": 0.047, "quench_ps": 13.8, "structure_from_learned_potential": {"lattice_angstrom": [[10.99, 0.0, 0.0], [0.0, 10.99, 0.0], [0.0, 0.0, 31.923]], "sites_fractional": [["Si", 0.0107, 0.0026, 0.4256], ["Si", 0.1775, 0.2279, 0.4478], ["Si", 0.0325, 0.5542, 0.4301], ["Si", 0.2059, 0.7069, 0.4263], ["Si", 0.5158, 0.0411, 0.4348], ["Si", 0.7285, 0.228, 0.4345], ["Si", 0.5136, 0.5291, 0.4306], ["Si", 0.7147, 0.7417, 0.4463], ["Ge", 0.1214, 0.3764, 0.3926], ["Si", 0.3727, 0.1387, 0.3892], ["Ge", 0.1234, 0.8662, 0.3838], ["Si", 0.3719, 0.6281, 0.3868], ["Ge", 0.6205, 0.3725, 0.391], ["Si", 0.8734, 0.1297, 0.3885], ["Ge", 0.6177, 0.8798, 0.394], ["Si", 0.8698, 0.6442, 0.3925], ["Si", 0.9987, 0.2516, 0.3454], ["Ge", 0.2571, 0.0029, 0.345], ["Si", 0.9925, 0.7473, 0.3429], ["Ge", 0.2516, 0.4954, 0.3449], ["Si", 0.4984, 0.2513, 0.3447], ["Ge", 0.7492, 0.9976, 0.3462], ["Si", 0.4997, 0.7546, 0.3457], ["Ge", 0.7526, 0.5029, 0.3478], ["Si", 0.1236, 0.1264, 0.3012], ["Si", 0.3764, 0.3736, 0.3012], ["Si", 0.1236, 0.6264, 0.3012], ["Si", 0.3764, 0.8736, 0.3012], ["Si", 0.6236, 0.1264, 0.3012], ["Si", 0.8764, 0.3736, 0.3012], ["Si", 0.6236, 0.6264, 0.3012], ["Si", 0.8764, 0.8736, 0.3012], ["Si", 0.9986, 0.0014, 0.2591], ["Si", 0.2514, 0.2486, 0.2591], ["Si", 0.9986, 0.5014, 0.2591], ["Si", 0.2514, 0.7486, 0.2591], ["Si", 0.4986, 0.0014, 0.2591], ["Si", 0.7514, 0.2486, 0.2591], ["Si", 0.4986, 0.5014, 0.2591], ["Si", 0.7514, 0.7486, 0.2591], ["Ge", 0.1236, 0.3736, 0.2161], ["Si", 0.3764, 0.1264, 0.2161], ["Ge", 0.1236, 0.8736, 0.2161], ["Si", 0.3764, 0.6264, 0.2161], ["Ge", 0.6236, 0.3736, 0.2161], ["Si", 0.8764, 0.1264, 0.2161], ["Ge", 0.6236, 0.8736, 0.2161], ["Si", 0.8764, 0.6264, 0.2161], ["Si", 0.9986, 0.2486, 0.1721], ["Ge", 0.2514, 0.0014, 0.1721], ["Si", 0.9986, 0.7486, 0.1721], ["Ge", 0.2514, 0.5014, 0.1721], ["Si", 0.4986, 0.2486, 0.1721], ["Ge", 0.7514, 0.0014, 0.1721], ["Si", 0.4986, 0.7486, 0.1721], ["Ge", 0.7514, 0.5014, 0.1721], ["Si", 0.1236, 0.1264, 0.1291], ["Si", 0.3764, 0.3736, 0.1291], ["Si", 0.1236, 0.6264, 0.1291], ["Si", 0.3764, 0.8736, 0.1291], ["Si", 0.6236, 0.1264, 0.1291], ["Si", 0.8764, 0.3736, 0.1291], ["Si", 0.6236, 0.6264, 0.1291], ["Si", 0.8764, 0.8736, 0.1291], ["Si", 0.0046, 0.9895, 0.0839], ["Si", 0.2514, 0.2519, 0.0884], ["Si", 0.9932, 0.5079, 0.0868], ["Si", 0.2521, 0.7499, 0.0854], ["Si", 0.4912, 0.0064, 0.088], ["Si", 0.7524, 0.248, 0.0865], ["Si", 0.5021, 0.496, 0.0856], ["Si", 0.7489, 0.7539, 0.0857], ["Ge", 0.1172, 0.3715, 0.0474], ["Si", 0.3825, 0.1433, 0.0445], ["Ge", 0.1396, 0.8696, 0.0354], ["Si", 0.3715, 0.6171, 0.0443], ["Ge", 0.6371, 0.3778, 0.0409], ["Si", 0.8666, 0.1119, 0.045], ["Ge", 0.5978, 0.8657, 0.0461], ["Si", 0.888, 0.6446, 0.0414], ["Si", 0.0094, 0.2238, 0.0084], ["Ge", 0.2469, 0.0424, 0.9967], ["Si", 0.0285, 0.7283, 0.9898], ["Ge", 0.2214, 0.513, 0.0011], ["Si", 0.5191, 0.2498, 0.998], ["Ge", 0.7005, 0.0143, 0.0029], ["Si", 0.5059, 0.715, 0.9992], ["Ge", 0.7533, 0.5315, 0.9963], ["Al", 0.6687, 0.7415, 0.5509], ["Er", 0.9006, 0.1777, 0.6895], ["O", 0.4544, 0.3307, 0.9622], ["O", 0.7039, 0.933, 0.9541], ["O", 0.9392, 0.5577, 0.5672], ["O", 0.3061, 0.0725, 0.865], ["Al", 0.6078, 0.0459, 0.7971], ["N", 0.7504, 0.7109, 0.6036], ["O", 0.9315, 0.1644, 0.7567], ["Al", 0.3798, 0.7045, 0.8125], ["O", 0.4452, 0.4971, 0.474], ["N", 0.4469, 0.7644, 0.9543], ["O", 0.2642, 0.4965, 0.6124], ["O", 0.3504, 0.5079, 0.896], ["O", 0.5414, 0.9971, 0.9009], ["O", 0.0644, 0.268, 0.4809], ["Al", 0.3746, 0.1999, 0.8382], ["Al", 0.0035, 0.6285, 0.5218], ["N", 0.2719, 0.3287, 0.8285], ["O", 0.5642, 0.5248, 0.9081], ["Al", 0.2679, 0.1629, 0.598], ["Al", 0.6941, 0.7862, 0.8554], ["O", 0.9934, 0.9752, 0.7075], ["Er", 0.0109, 0.451, 0.9283], ["N", 0.0965, 0.5935, 0.9744], ["O", 0.8822, 0.8238, 0.7822], ["O", 0.5929, 0.7503, 0.8937], ["O", 0.0412, 0.7092, 0.6284], ["Er", 0.1363, 0.868, 0.5937], ["Al", 0.0138, 0.8803, 0.7527], ["Al", 0.8959, 0.9227, 0.6683], ["N", 0.4209, 0.1341, 0.5618], ["O", 0.6207, 0.5818, 0.5459], ["Al", 0.3579, 0.629, 0.6074], ["Al", 0.6264, 0.9758, 0.6899], ["O", 0.5513, 0.4017, 0.8153], ["Al", 0.1174, 0.3051, 0.8513], ["Al", 0.9322, 0.0347, 0.5776], ["O", 0.9501, 0.9258, 0.6177], ["O", 0.6351, 0.8917, 0.8175], ["O", 0.1442, 0.4536, 0.75], ["O", 0.8741, 0.7704, 0.686], ["O", 0.8481, 0.3805, 0.8036], ["O", 0.2955, 0.4454, 0.6908], ["O", 0.3578, 0.74, 0.8661], ["O", 0.8232, 0.3964, 0.6182], ["Al", 0.5332, 0.2539, 0.5802], ["O", 0.2636, 0.5868, 0.8067], ["O", 0.6252, 0.9917, 0.7449], ["O", 0.2821, 0.853, 0.5449], ["Al", 0.2773, 0.814, 0.7353], ["N", 0.0782, 0.0446, 0.5466], ["Er", 0.6227, 0.0375, 0.5245], ["O", 0.2493, 0.0171, 0.6168], ["Er", 0.7301, 0.0718, 0.8954], ["Er", 0.4239, 0.9279, 0.6046], ["Er", 0.2171, 0.9011, 0.8457], ["O", 0.2514, 0.7646, 0.4719], ["Er", 0.1012, 0.4519, 0.5818], ["O", 0.4276, 0.2072, 0.7185], ["Al", 0.9297, 0.7406, 0.8288], ["Er", 0.3371, 0.3588, 0.7567], ["O", 0.3091, 0.7722, 0.6211], ["O", 0.8156, 0.5271, 0.942], ["N", 0.5241, 0.4746, 0.7312], ["Al", 0.0775, 0.1274, 0.779], ["Al", 0.2565, 0.4852, 0.8515], ["N", 0.9754, 0.5219, 0.4785], ["O", 0.0278, 0.3307, 0.6696], ["Al", 0.8628, 0.2263, 0.8032], ["O", 0.0993, 0.467, 0.8658], ["Al", 0.5744, 0.5243, 0.7831], ["Al", 0.0737, 0.2041, 0.5352], ["O", 0.6365, 0.8111, 0.6898], ["O", 0.6288, 0.6339, 0.9908], ["O", 0.572, 0.8704, 0.5608], ["Al", 0.0312, 0.1595, 0.9344], ["Al", 0.4588, 0.1947, 0.6647], ["Al", 0.8858, 0.438, 0.6676], ["O", 0.4496, 0.111, 0.7959], ["Er", 0.257, 0.986, 0.4981], ["O", 0.7299, 0.5635, 0.7631], ["O", 0.3894, 0.6276, 0.5504], ["O", 0.5177, 0.0433, 0.6567], ["Al", 0.6867, 0.4657, 0.7165], ["Al", 0.7362, 0.7186, 0.6599], ["Al", 0.1287, 0.6019, 0.7706], ["Al", 0.3438, 0.264, 0.5306], ["N", 0.9771, 0.7826, 0.5421], ["N", 0.1123, 0.7453, 0.7331], ["Al", 0.9149, 0.706, 0.5903], ["Al", 0.4274, 0.5709, 0.6973], ["N", 0.2013, 0.2795, 0.5612], ["Al", 0.0242, 0.6991, 0.6834], ["Al", 0.4645, 0.3929, 0.9108], ["O", 0.8168, 0.0008, 0.5402], ["Al", 0.932, 0.3665, 0.4903], ["O", 0.8985, 0.1589, 0.611], ["O", 0.3666, 0.6884, 0.7251], ["O", 0.8032, 0.305, 0.4691], ["N", 0.7138, 0.156, 0.8258], ["O", 0.9414, 0.3083, 0.544], ["Al", 0.9399, 0.8839, 0.9058], ["Er", 0.6815, 0.7922, 0.7602], ["Al", 0.4164, 0.0944, 0.9072], ["O", 0.6822, 0.2251, 0.5626], ["Al", 0.3764, 0.4056, 0.6399], ["O", 0.8008, 0.8868, 0.8781], ["Al", 0.2723, 0.7052, 0.5233], ["O", 0.9491, 0.9316, 0.4635], ["Er", 0.6481, 0.5053, 0.6109], ["O", 0.7956, 0.3514, 0.7044], ["O", 0.7727, 0.0223, 0.6745], ["Al", 0.5653, 0.8653, 0.9313], ["N", 0.1094, 0.1281, 0.9837], ["O", 0.159, 0.599, 0.5351], ["N", 0.6327, 0.1239, 0.4558], ["O", 0.0312, 0.8181, 0.8641], ["O", 0.3134, 0.2467, 0.6424], ["N", 0.4868, 0.2427, 0.8809], ["O", 0.0977, 0.2682, 0.904], ["O", 0.7331, 0.3661, 0.8817], ["N", 0.5311, 0.3193, 0.6328], ["Al", 0.7214, 0.5214, 0.8947], ["Al", 0.1276, 0.4338, 0.6959], ["Al", 0.4866, 0.5204, 0.5257], ["O", 0.743, 0.5591, 0.6744], ["O", 0.1355, 0.0804, 0.4436], ["O", 0.3328, 0.0454, 0.95], ["O", 0.9452, 0.2798, 0.9647], ["N", 0.7391, 0.7888, 0.4962], ["Al", 0.4527, 0.6587, 0.9048], ["O", 0.9903, 0.6121, 0.7999], ["O", 0.3016, 0.8275, 0.7914], ["O", 0.6135, 0.1444, 0.9793], ["Al", 0.8445, 0.533, 0.8036], ["O", 0.5307, 0.6703, 0.7988], ["O", 0.9403, 0.046, 0.9128], ["Al", 0.8252, 0.2723, 0.5832], ["O", 0.6195, 0.6269, 0.4441], ["O", 0.0036, 0.5416, 0.686], ["Al", 0.3542, 0.0888, 0.7463], ["O", 0.3262, 0.9563, 0.7205], ["O", 0.4622, 0.3704, 0.5451], ["O", 0.2922, 0.2137, 0.4807], ["O", 0.2201, 0.1748, 0.7597], ["Al", 0.8808, 0.8785, 0.5096], ["O", 0.4506, 0.9838, 0.4767], ["N", 0.473, 0.5658, 0.6422], ["O", 0.9678, 0.8029, 0.9515], ["N", 0.7904, 0.6404, 0.848], ["O", 0.0932, 0.9708, 0.7907], ["Al", 0.6292, 0.2968, 0.847], ["O", 0.0203, 0.2044, 0.8252]]}, "structure_after_r2scan": {"lattice_angstrom": [[10.99, 0.0, 0.0], [0.0, 10.99, 0.0], [0.0, 0.0, 31.923]], "sites_fractional": [["Si", 0.0089, 0.0009, 0.4254], ["Si", 0.1764, 0.2251, 0.4486], ["Si", 0.0331, 0.5521, 0.4311], ["Si", 0.2039, 0.706, 0.4267], ["Si", 0.5148, 0.0388, 0.4383], ["Si", 0.7287, 0.2238, 0.4359], ["Si", 0.5117, 0.5305, 0.4307], ["Si", 0.7171, 0.7384, 0.4468], ["Ge", 0.1226, 0.3737, 0.3919], ["Si", 0.3853, 0.1227, 0.386], ["Ge", 0.1201, 0.8637, 0.3841], ["Si", 0.3705, 0.6288, 0.3875], ["Ge", 0.6193, 0.3707, 0.3933], ["Si", 0.8719, 0.1285, 0.3894], ["Ge", 0.6165, 0.8806, 0.393], ["Si", 0.8703, 0.6397, 0.3917], ["Si", 0.9971, 0.2493, 0.3457], ["Ge", 0.2529, 0.9988, 0.3446], ["Si", 0.991, 0.7451, 0.3424], ["Ge", 0.2523, 0.496, 0.3448], ["Si", 0.5012, 0.2532, 0.3444], ["Ge", 0.7498, 0.9986, 0.3458], ["Si", 0.4977, 0.7531, 0.3455], ["Ge", 0.7502, 0.5007, 0.3478], ["Si", 0.1236, 0.1264, 0.3012], ["Si", 0.3764, 0.3736, 0.3012], ["Si", 0.1236, 0.6264, 0.3012], ["Si", 0.3764, 0.8736, 0.3012], ["Si", 0.6236, 0.1264, 0.3012], ["Si", 0.8764, 0.3736, 0.3012], ["Si", 0.6236, 0.6264, 0.3012], ["Si", 0.8764, 0.8736, 0.3012], ["Si", 0.9986, 0.0014, 0.2591], ["Si", 0.2514, 0.2486, 0.2591], ["Si", 0.9986, 0.5014, 0.2591], ["Si", 0.2514, 0.7486, 0.2591], ["Si", 0.4986, 0.0014, 0.2591], ["Si", 0.7514, 0.2486, 0.2591], ["Si", 0.4986, 0.5014, 0.2591], ["Si", 0.7514, 0.7486, 0.2591], ["Ge", 0.1236, 0.3736, 0.2161], ["Si", 0.3764, 0.1264, 0.2161], ["Ge", 0.1236, 0.8736, 0.2161], ["Si", 0.3764, 0.6264, 0.2161], ["Ge", 0.6236, 0.3736, 0.2161], ["Si", 0.8764, 0.1264, 0.2161], ["Ge", 0.6236, 0.8736, 0.2161], ["Si", 0.8764, 0.6264, 0.2161], ["Si", 0.9986, 0.2486, 0.1721], ["Ge", 0.2514, 0.0014, 0.1721], ["Si", 0.9986, 0.7486, 0.1721], ["Ge", 0.2514, 0.5014, 0.1721], ["Si", 0.4986, 0.2486, 0.1721], ["Ge", 0.7514, 0.0014, 0.1721], ["Si", 0.4986, 0.7486, 0.1721], ["Ge", 0.7514, 0.5014, 0.1721], ["Si", 0.1236, 0.1264, 0.1291], ["Si", 0.3764, 0.3736, 0.1291], ["Si", 0.1236, 0.6264, 0.1291], ["Si", 0.3764, 0.8736, 0.1291], ["Si", 0.6236, 0.1264, 0.1291], ["Si", 0.8764, 0.3736, 0.1291], ["Si", 0.6236, 0.6264, 0.1291], ["Si", 0.8764, 0.8736, 0.1291], ["Si", 0.0042, 0.9894, 0.0836], ["Si", 0.2529, 0.2503, 0.0886], ["Si", 0.9947, 0.5083, 0.0863], ["Si", 0.2507, 0.7516, 0.0857], ["Si", 0.4923, 0.0054, 0.0877], ["Si", 0.7518, 0.2484, 0.0866], ["Si", 0.5032, 0.4951, 0.086], ["Si", 0.7497, 0.7536, 0.0856], ["Ge", 0.1158, 0.3643, 0.0471], ["Si", 0.3826, 0.1422, 0.0443], ["Ge", 0.1403, 0.8699, 0.0343], ["Si", 0.3757, 0.6215, 0.0454], ["Ge", 0.6375, 0.3778, 0.0405], ["Si", 0.8657, 0.1125, 0.0449], ["Ge", 0.6009, 0.8664, 0.0452], ["Si", 0.8883, 0.6446, 0.0409], ["Si", 0.0082, 0.2195, 0.0074], ["Ge", 0.2497, 0.043, 0.9963], ["Si", 0.0285, 0.7267, 0.9898], ["Ge", 0.2112, 0.5235, 0.0083], ["Si", 0.5179, 0.2499, 0.9985], ["Ge", 0.7018, 0.0157, 0.002], ["Si", 0.5089, 0.7162, 0.9989], ["Ge", 0.754, 0.5315, 0.9968], ["Al", 0.672, 0.7398, 0.5521], ["Er", 0.9046, 0.1774, 0.6902], ["O", 0.4546, 0.3314, 0.9624], ["O", 0.7067, 0.9355, 0.9528], ["O", 0.9519, 0.5543, 0.5695], ["O", 0.3094, 0.0716, 0.8641], ["Al", 0.6116, 0.0458, 0.7968], ["N", 0.7571, 0.7093, 0.604], ["O", 0.9363, 0.1643, 0.7565], ["Al", 0.3841, 0.7056, 0.8125], ["O", 0.4455, 0.5028, 0.4749], ["N", 0.4505, 0.7642, 0.9537], ["O", 0.2693, 0.4965, 0.6123], ["O", 0.353, 0.5092, 0.8962], ["O", 0.5463, 0.9975, 0.8995], ["O", 0.0662, 0.2659, 0.4815], ["Al", 0.3774, 0.2012, 0.8376], ["Al", 0.0076, 0.6246, 0.5225], ["N", 0.2748, 0.3309, 0.8283], ["O", 0.5678, 0.524, 0.9078], ["Al", 0.2766, 0.1623, 0.598], ["Al", 0.6966, 0.7823, 0.8546], ["O", 0.9973, 0.9769, 0.7073], ["Er", 0.0081, 0.4459, 0.9283], ["N", 0.095, 0.588, 0.9749], ["O", 0.8849, 0.8236, 0.7817], ["O", 0.5957, 0.7506, 0.8932], ["O", 0.0509, 0.7124, 0.6288], ["Er", 0.1416, 0.8686, 0.594], ["Al", 0.017, 0.881, 0.7523], ["Al", 0.9009, 0.9236, 0.6679], ["N", 0.4298, 0.1322, 0.5627], ["O", 0.6228, 0.5796, 0.5479], ["Al", 0.3629, 0.6304, 0.608], ["Al", 0.6311, 0.9745, 0.6898], ["O", 0.5617, 0.4048, 0.8166], ["Al", 0.1207, 0.3061, 0.8514], ["Al", 0.9356, 0.0321, 0.5773], ["O", 0.9558, 0.924, 0.6173], ["O", 0.6415, 0.8915, 0.817], ["O", 0.1497, 0.4553, 0.7495], ["O", 0.8805, 0.7705, 0.6856], ["O", 0.857, 0.38, 0.803], ["O", 0.2995, 0.4441, 0.6907], ["O", 0.3612, 0.742, 0.8659], ["O", 0.8233, 0.3941, 0.6189], ["Al", 0.5398, 0.2548, 0.5804], ["O", 0.2674, 0.588, 0.8068], ["O", 0.6291, 0.9895, 0.7449], ["O", 0.282, 0.8517, 0.5447], ["Al", 0.2817, 0.8148, 0.7352], ["N", 0.0799, 0.0403, 0.545], ["Er", 0.6257, 0.0376, 0.5273], ["O", 0.2539, 0.0163, 0.6158], ["Er", 0.7367, 0.0617, 0.8925], ["Er", 0.4264, 0.9283, 0.6045], ["Er", 0.221, 0.9015, 0.8444], ["O", 0.2476, 0.7661, 0.4723], ["Er", 0.116, 0.4501, 0.5786], ["O", 0.4315, 0.2096, 0.7182], ["Al", 0.9334, 0.7411, 0.8285], ["Er", 0.3379, 0.3591, 0.7557], ["O", 0.3139, 0.7745, 0.6206], ["O", 0.8183, 0.525, 0.9424], ["N", 0.5279, 0.4742, 0.7319], ["Al", 0.0827, 0.1277, 0.7789], ["Al", 0.2583, 0.4869, 0.8519], ["N", 0.9767, 0.5182, 0.4793], ["O", 0.03, 0.3272, 0.6713], ["Al", 0.8677, 0.2257, 0.8033], ["O", 0.1015, 0.4673, 0.8671], ["Al", 0.5791, 0.5258, 0.7835], ["Al", 0.0778, 0.2008, 0.5356], ["O", 0.6431, 0.8099, 0.6905], ["O", 0.6295, 0.6328, 0.9902], ["O", 0.5754, 0.87, 0.5615], ["Al", 0.0327, 0.1574, 0.9334], ["Al", 0.4653, 0.195, 0.6646], ["Al", 0.8902, 0.4351, 0.6676], ["O", 0.4544, 0.112, 0.7955], ["Er", 0.2484, 0.978, 0.4975], ["O", 0.7349, 0.5637, 0.7631], ["O", 0.3926, 0.628, 0.551], ["O", 0.5214, 0.042, 0.6563], ["Al", 0.691, 0.4645, 0.7171], ["Al", 0.7425, 0.7172, 0.6605], ["Al", 0.1333, 0.6031, 0.7705], ["Al", 0.3514, 0.2557, 0.5295], ["N", 0.9808, 0.7788, 0.542], ["N", 0.1164, 0.7461, 0.7331], ["Al", 0.923, 0.7036, 0.5912], ["Al", 0.4326, 0.5709, 0.6979], ["N", 0.2087, 0.2741, 0.5601], ["Al", 0.0302, 0.6985, 0.6833], ["Al", 0.4666, 0.393, 0.9108], ["O", 0.8177, 0.996, 0.5408], ["Al", 0.9332, 0.3626, 0.4913], ["O", 0.9047, 0.1564, 0.611], ["O", 0.369, 0.6882, 0.7249], ["O", 0.8048, 0.3004, 0.4702], ["N", 0.7182, 0.1553, 0.8257], ["O", 0.9467, 0.306, 0.5449], ["Al", 0.9456, 0.8815, 0.9048], ["Er", 0.6868, 0.7938, 0.7601], ["Al", 0.4207, 0.0943, 0.9063], ["O", 0.688, 0.221, 0.5628], ["Al", 0.3824, 0.4059, 0.6402], ["O", 0.8066, 0.8816, 0.877], ["Al", 0.2758, 0.7039, 0.5233], ["O", 0.9499, 0.9292, 0.4636], ["Er", 0.6524, 0.5052, 0.6125], ["O", 0.7991, 0.3492, 0.7046], ["O", 0.7772, 0.023, 0.6746], ["Al", 0.5672, 0.866, 0.9306], ["N", 0.1096, 0.1253, 0.983], ["O", 0.1651, 0.5934, 0.5331], ["N", 0.6321, 0.1202, 0.4582], ["O", 0.0376, 0.8187, 0.863], ["O", 0.32, 0.2466, 0.6421], ["N", 0.4891, 0.2434, 0.8807], ["O", 0.0984, 0.2684, 0.9039], ["O", 0.7407, 0.3659, 0.8818], ["N", 0.5371, 0.321, 0.6327], ["Al", 0.725, 0.5207, 0.8944], ["Al", 0.1307, 0.433, 0.6956], ["Al", 0.4889, 0.5189, 0.5269], ["O", 0.7465, 0.5575, 0.6746], ["O", 0.1353, 0.0786, 0.4423], ["O", 0.3372, 0.0458, 0.9495], ["O", 0.9457, 0.2777, 0.9639], ["N", 0.741, 0.7841, 0.4965], ["Al", 0.4552, 0.6589, 0.9045], ["O", 0.995, 0.6127, 0.7998], ["O", 0.3061, 0.8286, 0.7913], ["O", 0.611, 0.1434, 0.98], ["Al", 0.8497, 0.5322, 0.8035], ["O", 0.5359, 0.6728, 0.7989], ["O", 0.942, 0.0435, 0.9117], ["Al", 0.8303, 0.2705, 0.5841], ["O", 0.6216, 0.6255, 0.4427], ["O", 0.0076, 0.5408, 0.685], ["Al", 0.3593, 0.0904, 0.7461], ["O", 0.3306, 0.9573, 0.7208], ["O", 0.4667, 0.3664, 0.544], ["O", 0.2942, 0.2062, 0.48], ["O", 0.2253, 0.1767, 0.7597], ["Al", 0.8827, 0.8746, 0.5098], ["O", 0.4443, 0.9804, 0.4781], ["N", 0.4777, 0.5656, 0.6426], ["O", 0.9737, 0.7996, 0.9502], ["N", 0.7948, 0.6387, 0.8477], ["O", 0.0983, 0.9706, 0.7903], ["Al", 0.6345, 0.2961, 0.8479], ["O", 0.0255, 0.2031, 0.8253]]}, "definitions": "The barrier for holes is the channel's valence edge less the insulator's, and that for electrons is the insulator's conduction edge less the channel's. By our own rule, the glass's valence edge passes over one filled level for every 20 anions, which in oxides usually puts it 0.2 to 0.7 eV under the highest, and with nitrogen can put it further. Its conduction edge passes over up to as many empty levels that are spread over fewer than ten atoms.", "notes_on_the_results": {"why_null": "On silicon, melts by this potential put the conduction edges of Al₂O₃, AlN and ZrO₂ 0.9 to 1.7 eV below those from internal photoemission. Si₃Ge wasn't compared, but its faces are mostly silicon, so its barriers are left null too where the cations are mostly Al or mostly Zr."}, "run_times": ["r²SCAN and HSE06 on the channel's crystal in our DFT code (8 atoms): 120 s on 16 vCPUs (Intel Xeon).", "melt, quench and vibrations of the glass with PET-MAD, 6 runs (118 atoms): 1,490 to 2,742 s each on 4 vCPUs (AMD EPYC, Intel Xeon).", "r²SCAN relaxation of the glass in our DFT code, 6 runs (118 atoms): 100 to 1,030 s each on 16 vCPUs (AMD EPYC, Intel Xeon).", "levels of the glass in our DFT code, once with HSE06 and twice with dielectric-dependent PBE0, 6 runs (118 atoms): 161 to 964 s each on 16 vCPUs (AMD EPYC, Intel Xeon).", "melt and quench of the insulator on the channel with PET-MAD, 10 runs (242 atoms): 845 to 1,918 s each on 16 vCPUs (AMD EPYC, Intel Xeon).", "r²SCAN relaxation of the stack in our DFT code, 10 runs (242 atoms): 141 to 527 s each on 16 vCPUs (AMD EPYC, Intel Xeon)."]}